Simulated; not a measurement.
{"formula": "Pd3As2S8", "space_group": "P-3m1", "property": "effective masses", "method": {"name": "r²SCAN+rVV10 without spin–orbit coupling or phonons, as the bare bands' conductivity masses, averaged over each edge's carriers at 300 K", "program": "The DFT code and BoltzTraP2 26.3.1", "known_error": "In our tests against HSE06 with spin–orbit coupling, r²SCAN's mean masses were 8% off for the electrons of 12 semiconductors and 13% off for the holes of nine, which were mostly too light."}, "notes": ["A carrier's mass is the harmonic mean over directions.", "The distance to the next band is the least at one k-point, among the states within 0.1 eV of the edge.", "Spin–orbit coupling splits a degenerate valence top, and can make the holes' density-of-states mass lighter.", "Coordinates of k are in the reciprocal axes of the conventional cell.", "The remaining notes are on the crystal's structure and ground state.", "The gap in r²SCAN+rVV10 is typically 20 to 30% too narrow, by our tests."], "values": {"electron_mass_mₑ": 0.51, "electron_masses_by_direction_mₑ": {"in the ab plane": 0.42, "along c": 0.91}, "electron_density_of_states_mass_mₑ": 0.81, "effective_density_of_conduction_states_at_300_K_per_cm3": 1.8e+19, "conduction_bottom_at": "near k = (0, 0, 0.3)", "distance_to_the_next_conduction_band_eV": 0.85, "hole_mass_mₑ": 1.6, "hole_masses_by_direction_mₑ": {"in the ab plane": 1.7, "along c": 1.5}, "hole_density_of_states_mass_mₑ": 2.8, "effective_density_of_valence_states_at_300_K_per_cm3": 1.1e+20, "valence_top_at": "A", "distance_to_the_next_valence_band_eV": 0.0}, "structure": {"cell": {"a": 6.901, "c": 7.436}, "sites": [["Pd", "3e", 0.5, 0, 0], ["As", "2d", "1/3", "2/3", 0.3429], ["S", "2d", "1/3", "2/3", 0.6177], ["S", "6i", 0.1751, 0.8249, 0.1769]], "relaxed_in": "r²SCAN+rVV10", "starting_structure": "a calculated one from the Open Quantum Materials Database"}, "ground_state": {"method": "r²SCAN+rVV10", "program": "dft", "energy_above_hull_meV_per_atom": 91, "magnetic_order": "none"}, "notes_on_the_results": {"notes": ["Two bands meet at the valence top, to within 5 meV."]}, "run_times": {"this_property": ["r²SCAN+rVV10 single point with band energies, 3 runs (13 atoms, 36 k-points): from 8 s (bands at 1 k-point) to 14 s (bands at 27 k-points) on 4 vCPUs (AMD EPYC), summing to 32 s.", "r²SCAN+rVV10 single point with band energies, 4 runs (13 atoms, 36 k-points): from 12 s (bands at 155 k-points) to 19 s (bands at 320 k-points) on 16 vCPUs (AMD EPYC), summing to 57 s.", "BoltzTraP2, band interpolation and Boltzmann transport (13 atoms, 4 bands, 324 irreducible k-points): 12 s on 4 vCPUs (AMD EPYC).", "Together these used 18 vCPU-minutes."]}}